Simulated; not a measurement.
{"formula": "Sr4GaSi3", "space_group": "Pmm2", "property": "electron–phonon coupling and superconductivity", "method": {"name": "Harmonic phonons and their coupling to the electrons by linear response in r²SCAN, without spin–orbit coupling, and then the isotropic Eliashberg equations, with an assumed μ* of 0.13, the conventional value (arXiv:cond-mat/9604124), which we take at the phonons' root mean square energy", "program": "dft", "known_error": "In our tests on 39 superconductors it gave 0.3 to 5.5 times the measured transition temperature, and typically 1.3 times, on 20 its λ was typically 1.5 times the value inferred from experiment, and a few metals that hardly superconduct, or don't, got transitions of up to 12 K."}, "notes": ["The mesh of phonons stands for a supercell 12 Å wide. The electrons' smearing of 0.4 eV, with which the phonons were calculated, can hide a weak charge-density wave. For the sums over the Fermi surface, the phonons and their coupling were interpolated onto a much denser mesh.", "A transition temperature of zero means that none was found down to 0.1 K."], "caution": "Some of these results are doubtful; see the notes after them.", "values": {"electron_phonon_coupling_lambda": 0.19, "lambda_by_the_element_that_moves": {"Sr": 0.11, "Ga": 0.03, "Si": 0.06}, "three_lowest_branches_share_of_lambda_percent": 26, "most_strongly_coupled_share_of_the_zone_that_gives_half_of_lambda_percent": 33, "superconducting_temperature_K": 0.0, "superconducting_temperature_at_other_mu_star_K": {"0.10": 0, "0.16": 0}, "superconducting_temperature_anisotropic_K": 0.0, "sommerfeld_coefficient_with_phonon_enhancement_mJ_per_K2_per_mol_of_formula_units": 5.4, "states_of_both_spins_at_fermi_level_per_eV_per_atom": 0.24, "plasma_energy_eV": 2.2, "root_mean_square_fermi_speed_1e6_m_per_s": 0.47, "coupling_weighted_logarithmic_mean_phonon_energy_meV": 15, "coupling_weighted_root_mean_square_phonon_energy_meV": 19, "lambda_times_mean_square_phonon_energy_meV2": 72, "phonon_energy_below_which_half_of_lambda_lies_meV": 14, "highest_phonon_energy_meV": 40}, "structure": {"cell": {"a": 4.152, "b": 4.782, "c": 11.514}, "sites": [["Sr", "1a", 0, 0, 0], ["Sr", "1b", 0, 0.5, 0.4934], ["Sr", "1c", 0.5, 0, 0.2729], ["Sr", "1d", 0.5, 0.5, 0.7748], ["Ga", "1a", 0, 0, 0.6974], ["Si", "1b", 0, 0.5, 0.1976], ["Si", "1c", 0.5, 0, 0.5683], ["Si", "1d", 0.5, 0.5, 0.0744]], "relaxed_in": "r²SCAN", "starting_structure": "a calculated one from the Materials Project"}, "ground_state": {"method": "r²SCAN", "program": "dft", "energy_above_hull_meV_per_atom": 3, "magnetic_order": "none"}, "notes_on_the_results": {"notes": ["With an eighth of the points on the mesh for the Fermi surface, λ comes out within 1%. The full mesh's density of states is within 3% of the converged one. The phonons' own mesh wasn't refined. The phonons were calculated directly at none of the wavevectors that would double the primitive cell, so an instability there could be missed."]}, "run_times": {"this_property": ["r²SCAN single point, 2 runs (8 atoms): 8 s (40 k-points) and 31 s (378 k-points) on 4 vCPUs (Intel Xeon).", "r²SCAN relaxation (8 atoms, 168 k-points, 3 steps): 22 s on 4 vCPUs (Intel Xeon 6975P-C).", "r²SCAN DFPT electron–phonon coupling with its ground state, Boltzmann resistivity and Eliashberg equations (8 atoms, 243 k-points, 9-point q-mesh, 4,608-point fine k- and q-mesh): 8.9 min on 60 vCPUs (AMD EPYC).", "Together these used 9.0 vCPU-hours."]}}